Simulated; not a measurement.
{"formula": "K3Tm(PO4)2", "space_group": "P2_1/m", "property": "relaxed structure and formation energy", "method": {"name": "r²SCAN", "program": "our DFT code", "known_error": "On compounds of trivalent lanthanides with 4f in the core in our tests, it missed measured volumes by 1.5% and five formation enthalpies by 0.1 eV per atom on average. Its competing phases and elements may have used any of our builds. Put on one zero, their energies agreed within 0.13 meV per atom in nine of ten, but about one magnetic run in fifty ended in another state."}, "notes": ["DFT took every step of the relaxation. No distortion of lower symmetry was looked for, except any that an order of spins or orbitals brings, so the crystal may be unstable against one.", "The hull is built from a list of measured and predicted phases of these elements, in the same method. Most of those were relaxed by a learned potential and then loosely by DFT, which in a few left the potential's cell as it was.", "A label such as K1 counts that element's sites, in the structure's order.", "The formation energy is relative to bcc K, hcp Tm (taken without spin, though weak 5d moments would lower that metal by about 25 meV per atom in r²SCAN with 4f frozen), black P (measured enthalpies usually start from red P or else from white P, which lies higher) and O₂ molecules.", "Our list of phases has no other structure of this formula, so none was compared.", "Tm is calculated as trivalent, with its 4f electrons held in the core, so their moment and levels are left out. Its PAW file is pslibrary's, regenerated with an added f projector that was set by agreement with VASP.", "Holding 4f in the core leaves false steps in formation energy from one lanthanide to the next. In our tests against measurement, and relative to La₂O₃, the sesquioxides in plain r²SCAN are bound too weakly by 0.4 eV for each Pr, 0.25 for Nd and 0.1 for Sm, and too strongly by up to 0.1 for Tb to Er and 0.2 for Tm. Gd's and Lu's, with 4f in the valence, are 0.15 and 0.2 too weak on that scale. The steps are smaller in alloys. The energy above the hull mostly cancels these steps. A frozen 4f shell overstates the lanthanides' contraction. In our r²SCAN tests against measured cells, insulators' volumes were typically 2% too large with Pr or Nd and 1 to 2% too small with Dy to Tm, against 0.5% too large with Y, La or Lu. Tm's empty 4f level may really lie below the conduction band, and narrow the gap.", "The gap in r²SCAN is usually too narrow, unless a real 4f level lies inside it."], "structure": {"cell": {"a": 7.355, "b": 5.594, "c": 9.275, "beta": 90.83}, "sites": [["K", "2e", 0.0033, 0.25, 0.1913], ["K", "2e", 0.2964, 0.25, 0.9199], ["K", "2e", 0.865, 0.25, 0.5869], ["Tm", "2e", 0.5073, 0.25, 0.2877], ["P", "2e", 0.3177, 0.25, 0.5725], ["P", "2e", 0.726, 0.25, 0.9083], ["O", "2e", 0.2152, 0.25, 0.4257], ["O", "2e", 0.52, 0.25, 0.535], ["O", "2e", 0.6674, 0.25, 0.0677], ["O", "2e", 0.9327, 0.25, 0.8964], ["O", "4f", 0.2685, 0.0252, 0.6613], ["O", "4f", 0.3522, 0.525, 0.168]], "relaxed_in": "r²SCAN", "before_relaxation": {"source": "a calculated one from the Materials Project", "space_group": "P2_1/m", "cell": {"a": 7.453, "b": 5.652, "c": 9.385, "beta": 90.99}, "sites": [["K", "2e", 0.003, 0.25, 0.1926], ["K", "2e", 0.2945, 0.25, 0.9193], ["K", "2e", 0.8632, 0.25, 0.5873], ["Tm", "2e", 0.5078, 0.25, 0.287], ["P", "2e", 0.3156, 0.25, 0.5718], ["P", "2e", 0.7264, 0.25, 0.9089], ["O", "2e", 0.2121, 0.25, 0.4257], ["O", "2e", 0.5167, 0.25, 0.5341], ["O", "2e", 0.6688, 0.25, 0.0683], ["O", "2e", 0.9317, 0.25, 0.8972], ["O", "4f", 0.2672, 0.0251, 0.6604], ["O", "4f", 0.3519, 0.5247, 0.167]]}}, "values": {"formation_energy_eV_per_atom": -2.839, "energy_above_hull_meV_per_atom": 0, "band_gap_eV": 6.05, "gap_is_direct": false, "least_direct_gap_eV": 6.11, "density_g_per_cm3": 4.14, "volume_Å3_per_atom": 13.63, "magnetic_order_without_4f_moments": "none", "dimensions_of_bonding": 3, "is_polar": false, "nearest_neighbours_Å": {"P–O": 1.53, "Tm–O": 2.21, "K–O": 2.58}, "neighbours": {"K1": "9 O at 2.66 to 3.00 Å", "K2": "10 O at 2.68 to 3.04 Å", "K3": "11 O at 2.58 to 3.29 Å", "Tm": "7 O at 2.21 to 2.52 Å [2 more O at 3.25 Å]", "P1 and P2": "4 O at 1.53 to 1.55 Å", "O1 and O3": "1 P at 1.55 Å, 1 Tm at 2.37 to 2.52 Å and 4 K at 2.66 to 3.04 Å", "O2": "1 P at 1.53 Å, 1 Tm at 2.29 Å and 1 K at 2.58 Å", "O4": "1 P at 1.53 Å and 5 K at 2.68 to 2.95 Å", "O5": "1 P at 1.55 Å, 1 Tm at 2.30 Å and 4 K (3 at 2.71 to 2.93 and 1 at 3.29 Å)", "O6": "1 P at 1.55 Å, 1 Tm at 2.21 Å and 4 K (1 at 2.79, 2 at 3.00 and 1 at 3.07 Å)"}, "shortest_distances_of_other_pairs_Å": {"K–P": 3.16, "K–K": 3.34, "K–Tm": 3.7}, "lowest_mixture_of_other_formulas": [{"formula": "K3PO4", "space_group": "Pnma", "share_of_atoms": 0.571, "formation_energy_eV_per_atom": -2.393, "structure_is_from": "the Materials Project"}, {"formula": "TmPO4", "space_group": "I4_1/amd", "share_of_atoms": 0.429, "formation_energy_eV_per_atom": -3.347, "structure_is_from": "the Materials Project"}], "energy_above_that_mixture_meV_per_atom": -37}, "notes_on_the_results": {"notes": ["Through its 7 O, Tm shares an edge with 1 P, and corners with 5 P. Through its 4 O, P1 shares an edge with 1 Tm, and corners with 2 Tm. Through its 4 O, P2 shares corners with 3 Tm. That count leaves out K.", "Started from a learned potential's guess instead, DFT ends with 10 of the 28 atoms over 0.15 Å from the places that are given, by up to 0.80 Å for O, in a cell that is strained by up to 5%. That is 14 meV higher for all 28 atoms together, though on another k-mesh.", "The relaxed crystal is itself among the listed phases, one from the Materials Project, and the Materials Project or the COD lists a sample in its space group.", "No moments survive from a start with parallel spins.", "The band gap is indirect, from the zone-boundary point k = (0.5, 0, 0) to Γ. The least direct gap lies at Γ. Here k is in the reciprocal axes of the conventional cell."]}, "run_times": {"relaxation_and_ground_state": ["The learned potential PET-OMat, first guess at the structure, which DFT may not use (28 atoms): 13 s on 4 vCPUs (AMD EPYC).", "Our DFT code, r²SCAN single point, 4 runs (28 atoms): from 11 s (24 k-points, spin-polarised) to 14 s (100 k-points) on 16 vCPUs (AMD EPYC), summing to 50 s.", "Our DFT code, r²SCAN relaxation, 3 runs (28 atoms): from 9 s (24 k-points, 3 steps) to 16 s (24 k-points, 7 steps) on 16 vCPUs (AMD EPYC), summing to 38 s.", "Our DFT code, r²SCAN single point with band energies, 2 runs (28 atoms, 24 k-points): 12 s (bands at 67 k-points) and 12 s (bands at 26 k-points) on 16 vCPUs (AMD EPYC).", "Together these used 31 vCPU-minutes."]}}